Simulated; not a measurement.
{"formula": "Hf3NbC4", "space_group": "Cmmm", "property": "Bader charges", "method": {"name": "r²SCAN, with Bader's analysis of the density", "program": "our DFT code", "known_error": "In our tests on over 100 crystals, our DFT code's and VASP's mean charges of an element differed by 0.01 e in the median, and by about 0.3 e at most, in perchlorates, where our DFT code's match a calculation with all the electrons."}, "notes": ["A Bader charge is not an oxidation state: in a salt it's usually smaller, and in an alloy it also counts how the atoms share the space.", "Our own script averages the atoms' charges, and gives any maximum of the density on a bond between two like atoms of a non-metal or metalloid to those atoms.", "Electrons between the atoms, as in an electride, count as an atom's unless the density has a maximum there.", "The values leave out spin–orbit coupling."], "values": {"mean_charges_e": {"Hf": 2.05, "Nb": 1.91, "C": -2.02}, "mean_basin_volumes_Å3": {"Hf": 10.9, "Nb": 11.2, "C": 13.3}}, "structure": {"cell": {"a": 6.51, "b": 9.177, "c": 3.25}, "sites": [["Hf", "2a", 0, 0, 0], ["Hf", "4f", 0.25, 0.25, 0.5], ["Nb", "2b", 0.5, 0, 0], ["C", "4h", 0.255, 0, 0.5], ["C", "4i", 0, 0.2529, 0]], "relaxed_in": "r²SCAN", "starting_structure": "a calculated one from the Alexandria database"}, "ground_state": {"method": "r²SCAN", "program": "our DFT code", "energy_above_hull_meV_per_atom": 1, "magnetic_order": "none"}, "run_times": {"this_property": ["Our DFT code, r²SCAN single point with Bader charges (8 atoms, 960 k-points): 27 s on 4 vCPUs (AMD EPYC)."]}}